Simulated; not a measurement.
{"formula": "LaTi2Al20", "space_group": "Fd-3m", "property": "sound speeds, the Debye temperature, and rough estimates of the thermal conductivity", "method": {"name": "Christoffel's equation for sound, starting from the crystal as relaxed in PBE", "program": "dft", "run_in": "PBE", "by_quantity": ["Debye temperature, longitudinal speed of sound, transverse speed of sound: PBE, from the elastic constants"], "in_general": "The elastic constants, from strained cells in the ground state's own method, give the speeds and the Debye temperature. Cahill's model gives the conductivity of a glass, and Slack's formula a rough one for the crystal, with no scattering calculated and the anharmonicity guessed from Poisson's ratio. In our test on 51 measured crystals, with r²SCAN's elastic constants, Slack's was typically off by a factor of 2.6, either way. The ground state's own program gives the stresses. Our own scripts fit the elastic constants to them, and apply the published formulas."}, "values": {"longitudinal_sound_speed_of_a_polycrystal_in_km/s": 7.18, "shear_sound_speed_of_a_polycrystal_in_km/s": 4.35, "Debye_mean_of_the_sound_speeds_in_km/s": 4.8, "highest_sound_speed_in_any_direction_in_km/s": 7.35, "lowest_sound_speed_in_any_direction_in_km/s": 4.05, "acoustic_impedance_of_a_polycrystal_in_MRayl": 23.0, "Debye_temperature_from_the_elastic_constants_in_K": 551, "least_lattice_thermal_conductivity_at_300_K_by_Cahill's_model_in_W/(m_K)": 1.09, "lattice_thermal_conductivity_at_300_K_by_Slack's_formula_in_W/(m_K)": null}, "structure": {"origin_choice": 2, "cell": {"a": 14.754}, "sites": [["La", "8a", 0.125, 0.125, 0.125], ["Ti", "16d", 0.5, 0.5, 0.5], ["Al", "16c", 0, 0, 0], ["Al", "48f", 0.4871, 0.125, 0.125], ["Al", "96g", 0.0591, 0.0591, 0.3257]], "relaxed_in": "PBE", "starting_structure": "a measured one from the Crystallography Open Database"}, "notes_on_the_results": {"notes": ["Sound, from the elastic constants by the DFT code's PBE: in a polycrystal 7.18 km/s lengthwise and 4.35 in shear, from a bulk modulus of 84.2 GPa, a shear modulus of 60.6 GPa and a density of 3.20 g/cm³. Its acoustic impedance is 23.0 MRayl.", "The three waves' speeds in km/s are 6.94, 4.56 and 4.56 along a. Over all directions they range from 4.05 to 7.35.", "Debye temperature: 551 K, from a mean speed of 4.80 km/s, which is over the single crystal's directions and weights the slowest waves most.", "Cahill's model gives 1.09 W/(m K) at 300 K for the conductivity that its lattice would have as a glass, which is roughly the least that it could have.", "In PBE it is a metal, whose electrons carry and scatter heat, so Slack's estimate is left out."]}, "run_times": {"this_calculation": ["PBE relaxation in a fixed cell for the elastic constants, 2 runs (46 atoms, 7×7×7 k-mesh): 1.7 min (4 steps) and 1.8 min (5 steps) on 16 vCPUs (AMD EPYC)."]}}